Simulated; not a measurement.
{"fragment": "CH3NC(CH3)O", "formula": "C3H6NO", "face": "Ru(10-15)", "about": "Part of a network of reactions for the thermal atomic layer deposition of Ru on itself. The slab was cut from the crystal at rev-vdW-DF2's lattice (a = 2.711, c = 4.276 Å), and is 7.2 Å thick, with its lowest 50% of atoms held. It has narrow (0001) terraces, between steps of both close-packed sorts. In rev-vdW-DF2's tests of this slab with Cl, CO and an adatom, a finer k-mesh than the energies' moved an energy of adsorption by up to 0.01 eV (0.6%), a wider cell (where the site was the same) by 0.01 eV (0.6%), and more held layers by 0.13 eV (7.0%), where the percentages are of those energies' mean size.", "method": "Plane-wave PAW DFT. rev-vdW-DF2 made the structures and vibrations, from starts that learned potentials proposed, and r²SCAN+rVV10, optB88-vdW and RPBE are single points on those structures. optB88-vdW is close kin to rev-vdW-DF2, so their agreement shows little, and RPBE has no dispersion, so it binds large fragments too weakly. A star marks what is adsorbed. Each fragment is alone in its cell on a clean face, where a film that grows is crowded and rough. Energies are electronic, with no zero-point energy unless they say so. The slab is Ru80, with its lowest 40 atoms held, in a cell of 1.35 nm² by 25 Å, with a dipole correction. Its k-mesh is 2×2 shifted for structures and 3×3 for energies, which are extrapolated from a Gaussian smearing of 0.2 eV. Each energy had a search for lower electronic states. rev-vdW-DF2's also tested for a magnet, and the other methods have spin only where it found one. Free molecules and solids were relaxed in rev-vdW-DF2 too, in cells and meshes of their own, and each method has one cutoff for them and the slab. Atoms count as bonded within 1.22 times the sum of their covalent radii plus 0.1 Å, and hollows of different stacking aren't told apart. Wavenumbers are with the slab held still, so by the reduced mass the stretch of a bond to one of its atoms is too low, by up to about half where that atom is much the lighter.", "search": "The learned potential PET-MAD relaxed 112 starts, which were made by docking it at random sites. It then tried 96 changes to the lowest. Another learned potential relaxed 144 more starts. DFT relaxed 4 of the proposed structures.", "known_errors": ["Against 9 binding energies of H, O and small molecules on Ru, Rh and Ir, derived from measurements, the mean absolute error was 0.33 eV (29% of the mean size) in rev-vdW-DF2, 0.49 (43%) in r²SCAN+rVV10, 0.33 (29%) in optB88-vdW and 0.29 (25%) in RPBE. In rev-vdW-DF2, all of them were too strong. RPBE's error is mostly that of NH₃ and two alkanes, which it binds too weakly or not at all. In rev-vdW-DF2, 7 differences between them of over 0.2 eV (0.61 on average) were 25% off, and 100% had the right sign. So rev-vdW-DF2 missed our pass mark (0.2 eV and 25%, with differences under 50% off and 85% right in sign). Trends between faces are barely tested. No measured case had a halogen, a precursor or a large ligand, or was on Mo or a compound.", "A random 75 early fragments were searched again, about three times as hard and from another seed. In rev-vdW-DF2 that found a state over 0.1 eV lower (3% of a mean formation energy) in 6 of them, by at most 0.8 eV. The larger ones among them had had about 50 to 65 starts on PET-MAD, where later ones have 112."], "first_starts_that_became_something_else_on_PET-MAD": {"CH3CNCH3* + O*": 1}, "formation_energy_eV": {"reaction": "3 CH4(g) + NH3(g) + H2O(g) → CH3NC(CH3)O* + 5.5 H2(g)", "rev-vdW-DF2": 1.1, "r²SCAN+rVV10": 1.3, "optB88-vdW": 0.97, "RPBE": 2.62, "range": "1.65 eV, 110% of their mean size (0.33 eV without RPBE)", "signs": "agree"}, "in_rev-vdW-DF2": {"bonded": "N to 1 Ru; O to 1 Ru", "bonds_to_the_slab_Å": {"N5–Ru(s)": [2.05], "O11–Ru(s)": [2.02]}, "own_bonds_Å": {"C1–N5": 1.46, "N5–C6": 1.33, "C6–C7": 1.5, "C6–O11": 1.29}, "bader_charge_e": -0.45, "bader_charges_e": {"C1": 0.33, "N5": -1.11, "C6": 1.27, "C7": 0.02, "O11": -1.1}, "work_function_eV": {"clean": 4.87, "with_it": 4.25}, "d_band_centre_of_the_bonded_atoms_when_clean_eV": -1.32, "largest_move_of_a_slab_atom_Å": 0.06, "wavenumbers_cm-1": "7 63 98 110 122 154 218 277 291 357 557 586 593 842 986 1007 1068 1086 1100 1340 1363 1372 1397 1413 1421 1432 1464 2838 2937 2950 2988 3005 3067", "poses_and_their_eV_above_it_on_the_structures_mesh": [["N to 1 Ru; O to 1 Ru", 0.0], ["N to 1 Ru; O to 1 Ru", 0.27], ["N to 2 Ru; O to 1 Ru", 0.36]], "structure_Å": "C1 0.00 0.00 2.43; H2 -1.06 -0.25 2.26; H3 0.22 0.03 3.51; H4 0.59 -0.83 1.99; N5 0.37 1.25 1.76; C6 -0.02 2.40 2.32; C7 -0.79 2.45 3.60; H8 -1.73 1.88 3.51; H9 -0.22 2.00 4.43; H10 -1.02 3.49 3.84; O11 0.24 3.54 1.77; Ru(s) 1.21 1.17 -0.10; Ru(s) 0.92 3.84 -0.10"}, "run_times": ["a search for a fragment's poses with the learned potential PET-MAD (91 atoms): 1,177 s on 16 vCPUs (Intel Xeon).", "relaxations with a learned potential, and not DFT (91 atoms): 27 s on one shared H100.", "rev-vdW-DF2 relaxation of a slab, 5 runs (80 to 91 atoms): 45 to 523 s each on 16 vCPUs (AMD EPYC).", "rev-vdW-DF2 single point on a slab, with a search for lower electronic states, 3 runs (80 to 91 atoms): 31 to 508 s each on 16 vCPUs (AMD EPYC).", "r²SCAN+rVV10 single point on a slab, with a search for lower electronic states, 2 runs (80 to 91 atoms): 170 to 230 s each on 16 vCPUs (AMD EPYC).", "optB88-vdW single point on a slab, with a search for lower electronic states, 2 runs (80 to 91 atoms): 45 to 248 s each on 16 vCPUs (AMD EPYC, Intel Xeon).", "RPBE single point on a slab, with a search for lower electronic states, 2 runs (80 to 91 atoms): 39 to 85 s each on 16 vCPUs (AMD EPYC, Intel Xeon).", "rev-vdW-DF2 force constants of an adsorbate by finite differences in the DFT code, 2 runs (91 atoms): 893 to 1,029 s each on 16 vCPUs (AMD EPYC)."]}